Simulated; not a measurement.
{"formula": "MnTi2(PO4)3", "space_group": "R-3c", "property": "a calculation that gave no result", "of": {"calculation": "magnetocrystalline anisotropy", "settings": {"functional": "r2SCAN", "self-consistent": false}}, "method": {"name": "magnetocrystalline anisotropy, for the crystal as relaxed in r²SCAN+U (U = 1.7 eV on Mn and 1.4 eV on Ti)", "program": "dft"}, "notes": ["The remaining notes are on the crystal's structure and ground state.", "In our tests on oxides, the gap in r²SCAN with a U missed measured ones by 0.5 eV on average, and was about as often too wide as too narrow.", "r²SCAN+U can choose the wrong magnetic order, or give one to a crystal that really has none."], "caution": "The crystal's structure or ground state is in some doubt; see the notes after the results.", "structure": {"cell": {"a": 8.623, "c": 20.936}, "sites": [["Mn", "6b", 0, 0, 0], ["Ti", "12c", 0, 0, 0.1445], ["P", "18e", 0.2934, 0, 0.25], ["O", "36f", -0.003, 0.1914, 0.1901], ["O", "36f", 0.0196, 0.1856, 0.9219]], "relaxed_in": "r²SCAN+U (U = 1.7 eV on Mn and 1.4 eV on Ti)", "starting_structure": "a calculated one from the Materials Project"}, "ground_state": {"method": "r²SCAN+U", "program": "dft", "energy_above_hull_meV_per_atom": 1, "magnetic_order": "ferrimagnetic", "kind_of_order_is_decided_in_this_method": false}, "notes_on_the_results": {"notes": ["The anisotropy is not settled, since the spins' response to spin–orbit coupling comes out unstable. An unstable response may be the method's fault, or the calculated collinear order may be no minimum.", "The remaining notes are on the crystal's structure and ground state.", "The magnetic order is undecided, since the lowest states are too close to rank with confidence."]}, "run_times": {"this_calculation": ["r²SCAN single point with force-theorem magnetic anisotropy, stopped by an error, 3 runs (36 atoms, 50 k-points, spin-polarised): 63 s to 2.0 min each on 16 vCPUs (AMD EPYC), summing to 4.4 min."]}}